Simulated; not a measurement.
{"formula": "MgTa2O6", "space_group": "P4_2/mnm", "property": "relaxed structure and ground state", "method": {"name": "r²SCAN0", "program": "dft", "in_general": "The crystal is relaxed with density functional theory in a plane-wave PAW code, using r²SCAN0, a hybrid of r²SCAN with a quarter of exact exchange, with spin. DFT starts from a learned potential's guess (PET-MAD or PET-OMat) where that lies near the starting structure, and from the starting structure too where the guess goes far. A few collinear magnetic orders are tried wherever a moment survives, and the relaxation keeps the starting symmetry unless such an order lowers it. All this is at 0 K, for perfectly ordered crystals, without zero-point energy, spin–orbit coupling, a Hubbard U or long-range dispersion forces. Here r²SCAN relaxes each crystal first and searches its magnetic orders. r²SCAN0 then relaxes it again on a coarser k-mesh, and its energy is corrected to the usual mesh by the change that r²SCAN shows between the two. In HSE06, where we tested it, that leaves an error of about 2 meV per atom in an insulator, and up to 20 in a metal. Where both functionals give a crystal no moments and a gap of over 0.15 eV, and r²SCAN shows that the coarser mesh displaces its structure, that is corrected in the same way."}, "structure": {"cell": {"a": 4.696, "c": 9.156}, "sites": [["Mg", "2a", 0, 0, 0], ["Ta", "4e", 0, 0, 0.3322], ["O", "4f", 0.3112, 0.3112, 0], ["O", "8j", 0.2978, 0.2978, 0.3243]], "relaxed_in": "r²SCAN0", "starting_structure": "a measured one from the Crystallography Open Database", "before_relaxation": {"space_group": "P4_2/mnm", "cell": {"a": 4.719, "c": 9.2}, "sites": [["Mg", "2a", 0, 0, 0], ["Ta", "4e", 0, 0, 0.3319], ["O", "4f", 0.308, 0.308, 0], ["O", "8j", 0.297, 0.297, 0.323]]}}, "values": {"volume_Å3_per_atom": 11.22, "density_g_per_cm3": 7.93, "formation_energy_eV_per_atom": -3.176, "band_gap_eV": 5.59, "least_direct_gap_eV": 5.63, "magnetic_order": "none"}, "measured": ["Measured at an unlisted temperature: a = 4.719 Å and c = 9.200 Å (Journal of Solid State Chemistry 142, 263, 1999; COD 2002433). The relaxed volume is 1.4% smaller. In the measured cell, the relaxed fractional coordinates put every atom within 0.03 Å of its measured place."], "notes_on_the_results": {"notes": ["Relaxed MgTa₂O₆: space group P4_2/mnm, 18 atoms in the primitive cell, 11.22 Å³ per atom, 7.93 g/cm³", "Neighbours: Mg has 6 O (2 at 2.07 and 4 at 2.10 Å) [MgO₆ octahedron, angles 80 to 100°]. Ta has 6 O (2 at 1.96 and 4 at 1.98 Å) [TaO₆ octahedron, angles 78 to 98°]. O1 has 2 Ta at 1.98 Å and 1 Mg at 2.07 Å. O2 has 2 Ta at 1.96 and 1.98 Å and 1 Mg at 2.10 Å. The shortest Mg–Ta distance is 3.04 Å and Ta–Ta 3.07 Å.", "Formation energy: −3.176 eV per atom, from hcp Mg (space group P6_3/mmc), bcc Ta (space group Im-3m) and O₂ molecules.", "Magnetism: no moments.", "r²SCAN had relaxed the crystal to 11.40 Å³ per atom.", "Band gap (r²SCAN0): 5.59 eV, indirect, from Γ to a point near k = (0.21, 0, 0). At their nearest, the two edges' k-points lie 0.28 Å⁻¹ apart. The least direct gap is 5.63 eV, at Γ. On this structure r²SCAN's gap is 3.46 eV, and its least direct gap is 3.51 eV. Here k is in the reciprocal axes of the conventional cell."]}, "run_times": {"this_calculation": ["r²SCAN single point, 4 runs (18 atoms): from 5 s (18 k-points) to 16 s (192 k-points) on 4 vCPUs, summing to 38 s.", "r²SCAN relaxation (18 atoms, 75 k-points, 6 steps): 8 s on 4 vCPUs (Intel Xeon 6975P-C).", "r²SCAN0 relaxation (18 atoms, 18 k-points, 6 steps): 28 s on 16 vCPUs (Intel Xeon).", "r²SCAN single point with band energies (18 atoms, 75 k-points, bands at 59 k-points): 10 s on 16 vCPUs (AMD EPYC).", "r²SCAN single point with band energies, 2 runs (18 atoms, 75 k-points): 5 s (bands at 7 k-points) and 7 s (bands at 16 k-points) on 4 vCPUs (AMD EPYC).", "r²SCAN0 single point with band energies (18 atoms, 32 k-points, bands at 1 k-point): 18 s on 16 vCPUs (Intel Xeon).", "Together these used 19 vCPU-minutes."]}}